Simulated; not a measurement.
{"formula": "KNa2BO3", "space_group": "Pmmn", "property": "lattice thermal conductivity", "of": {"temperature_K": 300}, "method": {"name": "the phonons' Boltzmann equation with three-phonon, four-phonon and isotope scattering, and wave-like tunnelling between branches, on forces from r²SCAN", "program": "The DFT code, and phono3py 4.13, with our own scripts for the force constants, the four-phonon rates and the isotopes' scattering", "known_error": "In our test of r²SCAN near 300 K on 44 crystals that are bonded in three dimensions, it lay typically 13% above single crystals' measured values and 50% above polycrystals', and one in ten was off by a factor of 2. Our first tests had four-phonon rates from the quartic constants alone. With this record's method, on r²SCAN's or r²SCAN+rVV10's forces from the DFT code, 68 crystals' conductivities near 300 K lay a median of 12% above their measured values, and missed them by a factor of 1.3 on average. Most of those have no molecular ion."}, "notes": ["The conductivity is a mean over directions, for the perfect lattice as it is at 0 K, whether or not that survives to this temperature.", "The force constants were fitted to the forces in 100 randomly displaced supercells, with Born charges found by perturbation theory with r²SCAN.", "The strongest bonds set the cubic forces' share, which says little of a loosely held atom.", "The carriers' medians are weighted by the heat that each mode carries, and that of the free path needn't be the product of the other two. These medians follow whichever modes still carry the heat, so more scattering can raise them.", "Branches are counted from the lowest at each wavevector.", "The phonons' mesh has 567 wavevectors, and a listed mode's share of the heat is that of all its equivalent wavevectors together. The modes nearest Γ also stand for the longer waves that the mesh misses, so their shares, and those of the lowest frequencies, depend on the mesh. The four-phonon rates are sampled at random, so the lifetime and share of a mode that is scattered mostly that way can be far off.", "Tunnelling between branches is in the conductivity, and is left out of the shares of the heat and of the medians.", "The grains' walls are taken to scatter every phonon. The values by axis within one grain have the bulk crystal's tunnelling.", "An element's sites are numbered in the order in which the structure lists them.", "Wavevectors q are in the reciprocal axes of the conventional cell.", "The remaining notes are on the crystal's structure and ground state.", "The gap in r²SCAN is typically 20 to 30% too narrow, by our tests."], "structure": {"origin_choice": 2, "cell": {"a": 5.581, "b": 5.983, "c": 5.55}, "sites": [["K", "2a", 0.25, 0.25, 0.0779], ["Na", "4e", 0.25, 0.5208, 0.6255], ["B", "2b", 0.25, 0.75, 0.2041], ["O", "2b", 0.25, 0.75, 0.9558], ["O", "4f", 0.5371, 0.25, 0.6648]], "relaxed_in": "r²SCAN", "starting_structure": "a measured one from the Crystallography Open Database"}, "values": {"conductivity_W_per_m_K": 2.5, "conductivity_by_axis_W_per_m_K": {"a": 2.8, "b": 2.5, "c": 2.2}, "isotopically_pure_conductivity_W_per_m_K": 2.5, "conductivity_in_100_nm_grains_W_per_m_K": 2.2, "conductivity_by_axis_within_one_100_nm_grain_W_per_m_K": {"a": 2.5, "b": 2.2, "c": 1.9}, "frequency_below_which_heat_is_carried_in_100_nm_grains_cm-1": {"50%": 81, "90%": 219}, "percent_of_heat_by_the_lowest_three_branches_in_100_nm_grains": 59, "lattice_thermal_diffusivity_mm2_per_s": 1.1, "isochoric_heat_capacity_MJ_per_m3_K": 2.34, "heat_carriers": {"median_free_path_nm": 7.0, "median_speed_km_per_s": 2.8, "median_lifetime_ps": 2.3, "percent_of_heat_capacity_that_carries_half_the_heat": 1.8}, "frequency_below_which_heat_is_carried_cm-1": {"50%": 68, "90%": 212}, "percent_of_heat_by_frequency_cm-1": {"0 to 50": 28, "50 to 100": 39, "100 to 150": 12, "150 to 200": 8, "200 to 250": 7, "250 to 300": 3, "over 300": 2}, "percent_of_heat_by_branch": {"1": 17, "2": 24, "3": 22, "4": 4, "5": 2, "6": 2, "7 to 42": 29}, "modes_that_carry_the_most_heat": [{"branch": 3, "at": "q = (0, 0, 1/9)", "equivalent_wavevectors": 2, "frequency_cm-1": 42, "speed_km_per_s": 6.1, "lifetime_ps": 12, "percent_of_heat": 2.8}, {"branch": 3, "at": "q = (0, 1/7, 0)", "equivalent_wavevectors": 2, "frequency_cm-1": 44, "speed_km_per_s": 5.3, "lifetime_ps": 12, "percent_of_heat": 2.7}, {"branch": 3, "at": "q = (1/9, 0, 1/9)", "equivalent_wavevectors": 4, "frequency_cm-1": 54, "speed_km_per_s": 6.0, "lifetime_ps": 5.7, "percent_of_heat": 2.3}, {"branch": 3, "at": "q = (0, 1/7, 1/9)", "equivalent_wavevectors": 4, "frequency_cm-1": 55, "speed_km_per_s": 5.1, "lifetime_ps": 7.0, "percent_of_heat": 2.2}, {"branch": 3, "at": "q = (1/9, 0, 0)", "equivalent_wavevectors": 2, "frequency_cm-1": 49, "speed_km_per_s": 7.2, "lifetime_ps": 6.4, "percent_of_heat": 2.1}, {"branch": 3, "at": "q = (1/9, 1/7, 1/9)", "equivalent_wavevectors": 8, "frequency_cm-1": 62, "speed_km_per_s": 4.8, "lifetime_ps": 4.1, "percent_of_heat": 2.0}, {"branch": 2, "at": "q = (1/9, 0, 1/9)", "equivalent_wavevectors": 4, "frequency_cm-1": 43, "speed_km_per_s": 4.7, "lifetime_ps": 7.8, "percent_of_heat": 1.9}, {"branch": 2, "at": "q = (1/9, 1/7, 1/9)", "equivalent_wavevectors": 8, "frequency_cm-1": 47, "speed_km_per_s": 4.1, "lifetime_ps": 5.0, "percent_of_heat": 1.8}], "heat_capacity_weighted_anharmonic_linewidth_percent_of_frequency": 3.8, "cubic_forces_at_classical_thermal_displacements_percent_of_harmonic": 16, "four_phonon_percent_of_heat_carrying_phonons_scattering": 17, "tunnelling_percent_of_conductivity": 15}, "ground_state": {"method": "r²SCAN", "program": "dft", "energy_above_hull_meV_per_atom": 0, "magnetic_order": "none"}, "notes_on_the_results": {"notes": ["The isotopes' scattering is by Tamura's formula, with each atom's density of modes from our own sum over 23,809 wavevectors, in place of phono3py's widths.", "The four-phonon rates are our own sum of the golden rule. Beside the quartic constants, their amplitude has the cubic ones in second order, which cancel much of the quartic term where stiff bonds swing.", "Resonances, which the three-phonon rates already count, are subtracted from the four-phonon ones, and a rate that then falls below zero is set to zero.", "The conductivity would be 20% higher without four-phonon scattering, and 1% lower in the relaxation-time approximation.", "Our own correction for the longest sound waves, which phono3py's mesh samples poorly, gives 9% of the conductivity.", "Tunnelling isn't calculated again for the mean values without four-phonon scattering, with one isotope of each element and in grains, but is held at 0.38 W/(m K).", "By the fitted force constants, the lowest optical mode at Γ is 101 cm⁻¹, moving the atoms mostly along b, with 92% of its kinetic energy on K; and the lowest mode of the waves that double the cell, at q = (0, 1/2, 0), is 50 cm⁻¹, moving the atoms mostly along a, with 36% of its kinetic energy on O (23% on O2 and 12% on O1), 33% on K and 25% on Na.", "A separate calculation of its harmonic spectrum, by frozen waves, found no imaginary mode at its own wavevectors."]}, "run_times": {"this_property": ["Drawing of randomly displaced supercells: 1 s on 4 vCPUs (AMD EPYC).", "r²SCAN single point, 62 runs: from 7 s (70 atoms, 4 k-points) to 20 s (56 atoms, 2×2×2 k-mesh) on 16 vCPUs (AMD EPYC), summing to 11 min.", "r²SCAN single point, 42 runs: from 10 s (42 atoms, 4 k-points) to 25 s (56 atoms, 6 k-points) on 4 vCPUs (AMD EPYC), summing to 11 min.", "r²SCAN DFPT permittivity and Born charges with their ground state (14 atoms, 54 k-points, further k-points of its own for the field's response): 12 s on 16 vCPUs (AMD EPYC).", "phono3py and our own script, phonon Boltzmann transport with three-phonon scattering and randomly sampled four-phonon processes, after a fit of force constants to given forces (14 atoms, 567 three-phonon q-points): 21 min on 16 vCPUs (Intel Xeon).", "Together these used 9.3 vCPU-hours."]}}